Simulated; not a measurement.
{"formula": "GdO(OH)", "space_group": "P2_1/m", "property": "relaxed structure and formation energy", "method": {"name": "r²SCAN", "program": "dft", "known_error": "On oxides and halides in our tests, it missed measured formation enthalpies by 0.07 eV per atom and volumes by 1% on average. Its competing phases and elements may have used any of our builds. Put on one zero, their energies agreed within 0.13 meV per atom in nine of ten, but about one magnetic run in fifty ended in another state."}, "notes": ["A learned potential took the relaxation's first steps, and DFT finished it. No distortion of lower symmetry was looked for, except any that an order of spins or orbitals brings, so the crystal may be unstable against one.", "The hull is built from a list of measured and predicted phases of these elements, in the same method. Most of those were relaxed by a learned potential and then loosely by DFT, which in a few left the potential's cell as it was.", "The formation energy leaves out zero-point energy, which matters with so much hydrogen.", "A label such as O1 counts that element's sites, in the structure's order.", "The formation energy is relative to ferromagnetic hcp Gd, O₂ molecules and H₂ molecules.", "The relaxed crystal is itself among the listed phases, one from the Materials Project.", "The gap in r²SCAN is typically 20 to 30% too narrow, by our tests.", "r²SCAN can choose the wrong magnetic order, or give one to a crystal that really has none."], "caution": "Some of these results are doubtful; see the notes after them.", "structure": {"cell": {"a": 4.343, "b": 3.711, "c": 6.082, "beta": 108.72}, "sites": [["Gd", "2e", 0.1672, 0.25, 0.3099], ["O", "2e", 0.7357, 0.25, 0.4528], ["O", "2e", 0.7469, 0.25, 0.9385], ["H", "2e", 0.5199, 0.25, 0.9244]], "relaxed_in": "r²SCAN", "before_relaxation": {"source": "a calculated one from the Materials Project", "space_group": "P2_1/m", "cell": {"a": 4.345, "b": 3.709, "c": 6.082, "beta": 108.77}, "sites": [["Gd", "2e", 0.1669, 0.25, 0.3096], ["O", "2e", 0.7352, 0.25, 0.4519], ["O", "2e", 0.7463, 0.25, 0.9384], ["H", "2e", 0.5177, 0.25, 0.9219]]}}, "values": {"formation_energy_eV_per_atom": -2.782, "energy_above_hull_meV_per_atom": 0, "cohesive_energy_eV_per_atom": 5.79, "band_gap_eV": 4.37, "gap_is_direct": false, "least_direct_gap_eV": 4.44, "density_g_per_cm3": 6.81, "volume_Å3_per_atom": 11.61, "magnetic_order": "antiferromagnetic", "kind_of_order_is_decided_in_this_method": true, "net_moment_μB_per_formula_unit": 0.0, "dimensions_of_bonding": 3, "is_polar": false, "nearest_neighbours_Å": {"O–H": 0.96, "Gd–O": 2.3}, "neighbours": {"Gd": "7 O at 2.30 to 2.50 Å", "O1": "4 Gd (2 at 2.30, 1 at 2.31 and 1 at 2.34 Å)", "O2": "1 H at 0.96 Å and 3 Gd (1 at 2.41 and 2 at 2.50 Å)", "H": "1 O at 0.96 Å, facing 2 O at 2.47 Å (O–H···O 123°)"}, "shortest_distances_of_other_pairs_Å": {"Gd–Gd": 3.59}, "lowest_mixture_of_other_formulas": [{"formula": "Gd(OH)3", "space_group": "P6_3/m", "share_of_atoms": 0.583, "formation_energy_eV_per_atom": -2.065, "structure_is_from": "the Materials Project"}, {"formula": "Gd2O3", "space_group": "Ia-3", "share_of_atoms": 0.417, "formation_energy_eV_per_atom": -3.722, "structure_is_from": "the Materials Project"}], "energy_above_that_mixture_meV_per_atom": -27}, "notes_on_the_results": {"notes": ["Through its 7 O, Gd shares edges with 8 Gd, and corners with 2 Gd.", "Another structure of this formula, one built by analogy with a form of NdO₂H, in space group P2_1, is level with the crystal, and has nearly the same volume.", "The band gap is indirect, from the zone-boundary point k = (0, 0, 0.5) to Γ. The least direct gap lies at Γ. Here k is in the reciprocal axes of the conventional cell."]}, "run_times": {"relaxation_and_ground_state": ["r²SCAN single point, 19 runs (spin-polarised): from 6 s (8 atoms, 72 k-points, light settings) to 24 s (8 atoms, 400 k-points) on 4 vCPUs (AMD EPYC), summing to 2.9 min.", "r²SCAN relaxation (8 atoms, 96 k-points, spin-polarised, 6 steps): 6 s on 16 vCPUs (AMD EPYC).", "r²SCAN single point with band energies, 2 runs (8 atoms, 400 k-points, spin-polarised): 9 s (bands at 20 k-points) and 17 s (bands at 198 k-points) on 16 vCPUs (AMD EPYC).", "Together these used 20 vCPU-minutes."]}}